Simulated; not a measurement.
{"formula": "HfAu6Zn", "space_group": "C2/m", "property": "orbital make-up of the electronic states", "method": {"name": "r²SCAN, with Löwdin's projections of the states", "program": "our DFT code", "known_error": "In our tests on 61 crystals, our DFT code and VASP agreed within 0.05 eV on a centre and 1 point on a share nine times in ten, but another choice of orbitals often changes a share by 10 to 60% of itself, and typically moves a centre by 0.1 eV, or by 0.3 for an early metal's d and 0.7 for a metal's p."}, "notes": ["Our DFT code projects the states on free atoms' orbitals, made orthogonal by Löwdin's method, and our own script averages over energy, so counts and shares are approximate.", "A shell's centre is the mean energy of the middle 80% of its filled states, over all its element's atoms, and its marks are the means around their 10% and 90% points. Its count includes its share of the bonds, so a formally empty shell has one too.", "In our tests against measurement (in arXiv:1505.05245 and arXiv:2007.11150), r²SCAN put the d states of Zn and Cd 1.6 to 3.2 eV too high.", "Energies are from the Fermi level, and states are counted down to −12 eV, or −17 for Hf 5d and Zn 3d. A shell may have gaps between its marks, so its centre is a mean and needn't be a level. Weight in a distant band can pull a mark far out, and the centre too.", "Densities of states are of both spins, and are converged to about 5%, except beside narrow peaks and in dips. Those at the Fermi level are averaged over about 0.1 eV, so beside a steep edge they take in its tail.", "These states are calculated without spin–orbit coupling, which would split Au 5d and Hf 5d."], "caution": "Some of these results are doubtful; see the notes after them.", "values": {"filled_shells": {"Hf 5d": {"electrons_per_atom": 3.2, "centre_eV": -3.44, "lower_mark_eV": -7.0, "upper_mark_eV": -0.3}, "Au 5d": {"electrons_per_atom": 9.7, "centre_eV": -4.94, "lower_mark_eV": -6.8, "upper_mark_eV": -3.0}, "Zn 3d": {"electrons_per_atom": 10.0, "centre_eV": -7.67, "lower_mark_eV": -7.9, "upper_mark_eV": -6.6}}, "states_at_the_fermi_level_per_eV_per_atom": 0.3, "mean_states_per_eV_per_atom_in_ranges_from_the_fermi_level": {"−1.5 to 0 eV": 0.33, "−0.3 to 0 eV": 0.39, "0 to 0.3 eV": 0.26, "0 to 1.5 eV": 0.32}, "shares_at_the_fermi_level_percent": {"Hf 5d": 33, "Au 5d": 20, "the rest": 47}, "states_at_the_fermi_level_per_eV_per_atom_of_its_element": {"Hf 5d": 0.79, "Au 5d": 0.078, "Zn 3d": 0.004}}, "structure": {"cell": {"a": 9.203, "b": 4.173, "c": 7.971, "beta": 114.95}, "sites": [["Hf", "2a", 0, 0, 0], ["Au", "4i", 0.2351, 0, 0.3732], ["Au", "4i", 0.2543, 0, 0.874], ["Au", "4i", 0.4936, 0, 0.2574], ["Zn", "2c", 0, 0, 0.5]], "relaxed_in": "r²SCAN", "starting_structure": "a calculated one from the Alexandria database"}, "ground_state": {"method": "r²SCAN", "program": "our DFT code", "energy_above_hull_meV_per_atom": 40, "magnetic_order": "none"}, "notes_on_the_results": {"notes": ["Within 1.5 eV of the Fermi level the density of states, per eV and atom and averaged over about 0.1 eV, is highest (0.56) at the upper end of that range. Within 1.5 eV of the Fermi level it is lowest (0.23) at +0.40 eV.", "The rest of the states lies in shells that aren't named, such as most elements' outer s, or in no orbital, as between the atoms. At the Fermi level it is so large that the named shells are a poor description. Most metals' empty p shells aren't projected on, so their neighbours' counts and shares take in part of that weight."]}, "run_times": {"this_property": ["Our DFT code, r²SCAN single point with density of states (8 atoms, 10×10×10 k-mesh, 18×18×18 k-mesh for the density of states): 82 s on 16 vCPUs (AMD EPYC)."]}}